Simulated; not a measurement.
{"formula": "MgAgGa", "space_group": "I4mm", "property": "electric field gradients and quadrupole couplings", "method": {"name": "r²SCAN", "program": "dft", "known_error": "In our tests on 74 crystals, 83 quadrupole couplings of various elements lay typically 10% from the measured ones, and within 25% four times in five, though small ones can be far off."}, "notes": ["The gradients are for atoms at rest. Vzz is the tensor's principal value of largest size. A coupling is the size of eQVzz/h, for the isotope's tabulated quadrupole moment Q (Stone, IAEA, INDC(NDS)-0833, 2021)."], "caution": "Some of these results are doubtful; see the notes after them.", "values": {"sites": {"Mg": {"Vzz_1e21_V_per_m2": -0.79, "asymmetry": 0.0, "isotope": "25Mg", "quadrupole_coupling_size_MHz": 3.81, "highest_NQR_line_MHz": 1.14}, "Ag": {"Vzz_1e21_V_per_m2": -4.05, "asymmetry": 0.0}, "Ga": {"Vzz_1e21_V_per_m2": -4.71, "asymmetry": 0.0, "Vzz_axis": "along c (along its bonds to Ag and Mg)", "isotope": "69Ga", "quadrupole_coupling_size_MHz": 19.5, "highest_NQR_line_MHz": 9.75}}}, "structure": {"cell": {"a": 3.524, "c": 8.569}, "sites": [["Mg", "2a", 0, 0, 0], ["Ag", "2a", 0, 0, 0.3325], ["Ga", "2a", 0, 0, 0.6708]], "relaxed_in": "r²SCAN", "starting_structure": "a calculated one from the Alexandria database"}, "ground_state": {"method": "r²SCAN", "program": "dft", "energy_above_hull_meV_per_atom": 59, "magnetic_order": "none"}, "notes_on_the_results": {"notes": ["By Löwdin's projections, Ga's p orbital along the axis of Vzz holds 1.17 electrons, and the two across it 0.90 each on average. These counts move charge from anions to cations, so they compare only between sites with like neighbours, and to about 0.03 electron. In our tests such counts followed large changes of a gradient, but not always those of about 10%.", "At Mg and Ag, a coarser mesh of k-points may change the gradient by up to a quarter, or by 0.04 × 10²¹ V/m² where it is small.", "The remaining notes are on the crystal's structure and ground state.", "The crystal lies 59 meV per atom above another structure of this formula, one built by analogy with a form of MgAuGa, in space group P-62m."]}, "run_times": {"this_property": ["r²SCAN single point with electric field gradients (3 atoms, 19,773 k-points): 18 s on 16 vCPUs (Intel Xeon).", "r²SCAN single point with electric field gradients (3 atoms, 7,776 k-points): 49 s on 4 vCPUs (Intel Xeon).", "r²SCAN single point (3 atoms, 4,000 k-points): 40 s on 4 vCPUs (Intel Xeon).", "Together these used 11 vCPU-minutes."]}}